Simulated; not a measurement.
{"formula": "LaY3Sb4", "space_group": "Cmmm", "property": "band gap", "method": {"name": "HSE06, without phonons or spin–orbit coupling, but for the values that name the coupling", "program": "dft", "known_error": "In our tests HSE06 closed several narrow gaps, of up to 0.3 eV, and an optical one of 0.75 eV. A zero can also be false where the real crystal has a lower symmetry."}, "values": {"band_gap_eV": 0.0, "band_gap_with_spin_orbit_eV": 0.0}, "structure": {"cell": {"a": 8.868, "b": 12.544, "c": 4.439}, "sites": [["La", "2a", 0, 0, 0], ["Y", "2b", 0.5, 0, 0], ["Y", "4f", 0.25, 0.25, 0.5], ["Sb", "4h", 0.2591, 0, 0.5], ["Sb", "4i", 0, 0.2544, 0]], "relaxed_in": "r²SCAN+rVV10", "starting_structure": "a calculated one from the Alexandria database"}, "ground_state": {"method": "r²SCAN+rVV10", "program": "dft", "energy_above_hull_meV_per_atom": 12, "band_gap_eV": 0.0, "band_gap_with_spin_orbit_eV": 0.0, "magnetic_order": "none"}, "notes_on_the_results": {"notes": ["When HSE06 is made self-consistent with spin–orbit coupling, any gap is still under 0.05 eV."]}, "run_times": {"this_property": ["HSE06 single point with band energies (8 atoms, 54 k-points, bands at 4 k-points): 21 s on 16 vCPUs (AMD EPYC).", "HSE06+SOC single point with band energies (8 atoms, 54 k-points, bands at 1 k-point): 80 s on 32 vCPUs (AMD EPYC).", "Together these used 48 vCPU-minutes."]}}